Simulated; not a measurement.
{"material": "amorphous SiO₂/largely crystalline HfO₂ with an oxide layer of 50% B and 50% Ca", "family": "dipole layers between amorphous silica and largely crystalline hafnia", "design": {"dopant": "Ca", "codopant": "B", "share": 50}, "added_cations_1e14_per_cm2": {"B": 3.63, "Ca": 3.63}, "method": "Learned potentials made this structure. NEP89 quenched the two films, and PET-MAD relaxed them, and then, with every mass set to 25 u, melted the middle of the stack at 5000 K, held it at 3200 K for 4.5 ps, cooled it to 1400 K in 9 ps and then to 100 K, and relaxed it. r²SCAN at 500 eV (PAW, Γ point, dipole correction) then relaxed it for up to 12 steps, towards 0.12 eV/Å. Atoms tagged 0 stayed where the potentials put them, and those tagged 2 moved as one body. The undoped stacks' and crystalline oxides' values were calculated beforehand in the DFT code, with the same PAW files. A threshold shift is the vacuum step of a blank, which is the same stack with a layer of HfO₂, less this stack's.", "check_against_measurements": "This method missed its check: for six elements, differences between mean shifts were 0.32 V off, where 0.25 was allowed and predicting no change gives 0.44. That supports a large change's direction, and not its size. The other quantities are unchecked. No measured shift was compared for B. No measured shift was compared for Ca.", "limits": "There is no silicon channel, gate metal or fixed charge, and the layer was put at the interface by hand. The potentials have no explicit long-range electrostatics. PET-MAD's energies favour large dipoles more than r²SCAN's do, so it probably exaggerates differences between layers. The slab's free faces can set its gap. The melt's height is fixed by an assumed volume for each oxide, which the added thickness mostly repeats.", "note": "This is one small glass. Its step scatters from glass to glass by 0.6 to 1.2 V, depending on the layer, so only the mean of many is a prediction. A state's shares are as the DFT code divides it among the atoms, and another division would give other shares.", "zero_of_the_shifts": "The blank only adds HfO₂ to HfO₂, which should shift nothing, yet its vacuum step lies 0.26 ± 0.05 V from that of the stack with no layer, for an unknown cause. So the zero of these shifts is unsure by about that much, and those from the blank were mostly more negative than the measured ones.", "threshold_shift_of_all_cells_V": {"mean": -0.657, "standard_error": 0.076, "cells": 128, "mean_from_the_stack_with_no_layer": -0.392}, "r2SCAN": {"vacuum_step_hafnia_less_silica_eV": -1.713, "slab_gap_eV": 3.966, "highest_filled_state_shares": {"O": 0.94, "Si": 0.04, "Hf": 0.0, "Ca": 0.02, "B": 0.0}, "lowest_empty_state_shares": {"O": 0.4, "Si": 0.0, "Hf": 0.6, "Ca": 0.0, "B": 0.0}, "threshold_shift_V": 0.212, "largest_force_left_eV_per_angstrom": 0.25, "dopants": {"B": {"effective_coordination_number": 2.93, "oxygen_bond_angstrom": 1.37, "share_of_its_oxygens_on_Si": 0.55, "share_of_its_oxygens_on_Hf": 0.36}, "Ca": {"effective_coordination_number": 4.93, "oxygen_bond_angstrom": 2.356, "share_of_its_oxygens_on_Si": 0.47, "share_of_its_oxygens_on_Hf": 0.53}}, "Si_O_Si_bridges": 42, "oxygens_on_one_Si": 12, "O_O_bonds": 0}, "structure_from_the_learned_potentials": {"cell_angstrom": [10.5, 10.5, 29.0], "elements": "O Si O O O O Si O O O Si O O O Si O O Si O Si O Si O O O Si O Si Si O Si Si O O O O Si O O O O O Si O O O O O Si Si Si Si O O O O O O O O Si O O Si Si Si O O Si O Si O O Hf O Hf Hf Hf Hf O Hf O Hf Hf O O Hf O Hf O Hf O Hf O O Hf O O O Hf O Hf O O O O O O O O O O Hf O O O O O O O O O O O Hf Hf Hf O Hf O O Hf O O O O Hf O Hf O Hf O O O O Ca O O O B Ca Ca O B Ca O O B B O O O", "tags": "010100001001101001000101011101000010001111011110110101011011111010010011112211221221121212112222111112212221122121222111122212211112121112222121111111111111111111", "positions_angstrom": [[2.121, 7.28, 5.432], [6.181, 9.374, 10.021], [10.264, 1.556, 8.167], [3.894, 8.51, 14.949], [2.691, 8.242, 7.922], [8.355, 8.876, 6.987], [4.831, 10.38, 6.316], [0.05, 10.174, 6.206], [5.62, 1.882, 12.441], [6.27, 8.581, 8.554], [0.687, 0.964, 6.943], [2.05, 9.41, 11.152], [1.3, 2.826, 10.289], [10.127, 7.461, 5.803], [1.75, 7.859, 11.417], [0.096, 8.623, 8.219], [5.405, 4.219, 6.582], [5.746, 4.734, 10.136], [1.073, 3.748, 7.772], [0.381, 2.865, 8.926], [3.674, 9.359, 5.737], [8.542, 3.948, 10.641], [3.021, 3.514, 5.909], [7.231, 8.72, 10.976], [0.8, 4.905, 5.448], [4.479, 6.917, 14.961], [8.004, 6.148, 13.535], [4.159, 1.583, 13.16], [0.868, 6.426, 6.016], [5.615, 3.126, 10.116], [1.425, 3.586, 6.197], [3.498, 0.993, 8.538], [4.831, 1.484, 5.842], [4.603, 10.494, 7.908], [6.349, 0.554, 10.141], [6.742, 6.724, 6.825], [9.913, 8.779, 6.757], [4.023, 2.496, 8.14], [3.349, 0.839, 10.111], [2.269, 4.777, 11.992], [0.542, 7.814, 14.771], [8.915, 3.397, 13.836], [6.857, 8.356, 7.069], [4.859, 5.289, 11.376], [3.11, 7.208, 11.944], [9.529, 3.67, 9.408], [9.386, 4.805, 11.753], [1.055, 6.288, 7.634], [3.585, 5.707, 12.261], [9.05, 4.989, 13.362], [1.317, 7.613, 8.524], [0.202, 6.336, 15.398], [0.813, 2.128, 5.794], [0.478, 7.672, 12.374], [2.126, 0.716, 7.686], [3.857, 0.043, 12.656], [7.35, 5.038, 10.315], [6.137, 9.443, 6.073], [7.875, 2.558, 11.163], [1.301, 7.146, 10.045], [3.525, 10.09, 11.144], [0.598, 2.858, 12.872], [4.044, 5.842, 13.828], [5.452, 5.758, 7.195], [6.352, 1.943, 10.986], [3.242, 7.932, 6.404], [4.287, 6.706, 6.588], [4.636, 9.117, 10.523], [4.372, 2.923, 6.597], [5.309, 5.519, 8.802], [1.785, 3.218, 11.806], [9.285, 8.802, 13.466], [6.078, 9.985, 17.998], [8.167, 5.498, 17.926], [2.645, 3.207, 21.547], [4.396, 4.622, 22.033], [4.256, 5.59, 18.258], [9.647, 2.87, 19.459], [4.395, 9.869, 22.046], [6.15, 5.734, 21.752], [6.094, 8.645, 19.423], [9.644, 3.204, 21.551], [0.895, 4.619, 22.033], [2.809, 8.523, 19.403], [0.946, 4.218, 19.869], [2.645, 0.482, 21.75], [9.472, 8.312, 19.444], [4.394, 8.495, 23.518], [0.855, 0.348, 18.179], [7.891, 3.246, 23.505], [8.446, 2.736, 16.021], [5.958, 7.75, 14.737], [9.646, 1.953, 23.135], [2.644, 8.456, 21.563], [4.392, 3.25, 23.504], [0.896, 9.867, 22.046], [2.191, 1.745, 17.496], [7.605, 7.4, 18.64], [9.616, 1.589, 17.673], [0.931, 5.386, 18.182], [7.01, 2.172, 17.488], [7.897, 4.619, 22.036], [0.895, 6.054, 23.564], [7.913, 9.633, 19.929], [4.396, 0.81, 23.563], [6.142, 3.209, 21.549], [6.143, 8.457, 21.563], [2.497, 9.666, 17.823], [8.062, 4.378, 19.787], [0.896, 0.809, 23.564], [0.898, 3.248, 23.503], [4.647, 7.332, 19.117], [2.646, 7.2, 23.142], [0.894, 1.644, 19.706], [7.901, 6.053, 23.566], [9.645, 0.476, 21.755], [6.147, 0.482, 21.752], [0.876, 9.359, 19.85], [5.698, 10.199, 14.982], [9.979, 6.486, 19.012], [3.093, 2.443, 12.263], [9.647, 5.732, 21.748], [9.643, 8.453, 21.561], [4.395, 6.055, 23.562], [6.247, 3.056, 19.298], [7.894, 9.867, 22.048], [6.146, 1.957, 23.133], [9.775, 4.11, 17.815], [2.73, 2.819, 19.351], [7.914, 1.775, 19.739], [4.538, 1.99, 18.969], [2.646, 1.958, 23.132], [4.362, 9.684, 20.004], [2.644, 5.734, 21.748], [0.006, 2.448, 15.184], [1.377, 5.568, 16.178], [7.913, 0.375, 18.115], [7.896, 0.808, 23.568], [9.647, 7.2, 23.142], [0.896, 8.495, 23.518], [6.147, 7.202, 23.144], [2.318, 6.701, 18.735], [7.891, 8.494, 23.519], [4.301, 4.347, 19.939], [7.18, 1.612, 14.893], [8.586, 7.35, 11.658], [2.736, 4.215, 17.865], [10.444, 5.37, 14.113], [9.453, 6.569, 16.418], [6.962, 0.353, 15.269], [8.169, 8.026, 15.198], [4.239, 0.652, 16.999], [7.853, 10.194, 16.06], [5.21, 8.94, 14.852], [2.202, 3.196, 15.705], [9.659, 9.582, 17.937], [3.856, 1.891, 14.711], [10.446, 8.195, 13.566], [10.238, 2.86, 13.932], [7.803, 4.526, 16.187], [4.397, 6.189, 16.355], [6.14, 4.817, 18.191]]}, "structure_after_r2SCAN": {"cell_angstrom": [10.5, 10.5, 29.0], "elements": "O Si O O O O Si O O O Si O O O Si O O Si O Si O Si O O O Si O Si Si O Si Si O O O O Si O O O O O Si O O O O O Si Si Si Si O O O O O O O O Si O O Si Si Si O O Si O Si O O Hf O Hf Hf Hf Hf O Hf O Hf Hf O O Hf O Hf O Hf O Hf O O Hf O O O Hf O Hf O O O O O O O O O O Hf O O O O O O O O O O O Hf Hf Hf O Hf O O Hf O O O O Hf O Hf O Hf O O O O Ca O O O B Ca Ca O B Ca O O B B O O O", "tags": "010100001001101001000101011101000010001111011110110101011011111010010011112211221221121212112222111112212221122121222111122212211112121112222121111111111111111111", "positions_angstrom": [[2.121, 7.28, 5.432], [6.226, 9.242, 10.058], [10.264, 1.556, 8.167], [4.132, 8.033, 15.123], [2.691, 8.242, 7.922], [8.355, 8.876, 6.987], [4.831, 10.38, 6.316], [0.05, 10.174, 6.206], [5.733, 1.796, 12.403], [6.27, 8.581, 8.554], [0.687, 0.964, 6.943], [2.099, 9.298, 11.187], [1.38, 2.692, 10.217], [10.127, 7.461, 5.803], [1.754, 7.753, 11.444], [0.096, 8.623, 8.219], [5.405, 4.219, 6.582], [5.738, 4.651, 10.097], [1.073, 3.748, 7.772], [0.381, 2.865, 8.926], [3.674, 9.359, 5.737], [8.535, 3.866, 10.614], [3.021, 3.514, 5.909], [7.262, 8.546, 11.013], [0.8, 4.905, 5.448], [4.656, 6.416, 14.966], [7.88, 5.484, 13.777], [4.319, 1.379, 13.113], [0.868, 6.426, 6.016], [5.645, 3.031, 10.068], [1.425, 3.586, 6.197], [3.498, 0.993, 8.538], [4.831, 1.484, 5.842], [4.603, 10.494, 7.908], [6.378, 0.416, 10.156], [6.742, 6.724, 6.825], [9.913, 8.779, 6.757], [4.023, 2.496, 8.14], [3.391, 0.742, 10.108], [2.266, 4.576, 11.93], [1.082, 7.103, 14.693], [9.024, 2.87, 13.777], [6.857, 8.356, 7.069], [4.838, 5.178, 11.335], [3.069, 7.033, 12.01], [9.572, 3.707, 9.409], [9.331, 4.605, 11.818], [1.055, 6.288, 7.634], [3.554, 5.52, 12.239], [9.035, 4.491, 13.431], [1.317, 7.613, 8.524], [0.628, 5.658, 15.317], [0.813, 2.128, 5.794], [0.473, 7.612, 12.399], [2.126, 0.716, 7.686], [4.005, -0.129, 12.579], [7.338, 4.955, 10.326], [6.137, 9.443, 6.073], [7.926, 2.429, 11.041], [1.325, 7.111, 10.036], [3.577, 9.95, 11.087], [0.642, 2.512, 12.698], [4.031, 5.505, 13.802], [5.452, 5.758, 7.195], [6.401, 1.84, 10.922], [3.242, 7.932, 6.404], [4.287, 6.706, 6.588], [4.664, 8.951, 10.482], [4.372, 2.923, 6.597], [5.309, 5.519, 8.802], [1.869, 2.999, 11.751], [9.377, 7.851, 14.029], [6.292, 9.066, 17.869], [8.328, 4.558, 17.976], [2.868, 2.16, 21.394], [4.619, 3.574, 21.88], [4.44, 4.664, 18.096], [9.89, 1.887, 19.306], [4.618, 8.822, 21.894], [6.373, 4.686, 21.6], [6.296, 7.69, 19.256], [9.867, 2.157, 21.398], [1.118, 3.572, 21.88], [3.028, 7.547, 19.269], [1.144, 3.258, 19.662], [2.868, -0.566, 21.598], [9.731, 7.357, 19.28], [4.617, 7.448, 23.366], [1.081, -0.603, 18.023], [8.114, 2.199, 23.353], [8.722, 2.05, 15.943], [6.11, 7.224, 14.54], [9.869, 0.906, 22.982], [2.868, 7.408, 21.41], [4.615, 2.202, 23.351], [1.12, 8.82, 21.894], [2.378, 0.824, 17.345], [7.79, 6.516, 18.254], [9.877, 0.657, 17.517], [1.049, 4.529, 17.944], [7.292, 1.343, 17.344], [8.12, 3.572, 21.884], [1.118, 5.006, 23.411], [8.14, 8.599, 19.767], [4.619, -0.237, 23.41], [6.366, 2.162, 21.396], [6.366, 7.41, 21.41], [2.726, 8.729, 17.719], [8.253, 3.36, 19.69], [1.119, -0.238, 23.412], [1.121, 2.201, 23.351], [4.844, 6.329, 19.085], [2.869, 6.153, 22.99], [1.112, 0.652, 19.577], [8.124, 5.006, 23.414], [9.868, -0.571, 21.603], [6.371, -0.565, 21.6], [1.077, 8.357, 19.699], [5.922, 9.661, 14.852], [10.089, 5.453, 19.07], [3.171, 2.287, 12.352], [9.87, 4.684, 21.596], [9.867, 7.406, 21.409], [4.618, 5.007, 23.41], [6.435, 2.073, 19.15], [8.117, 8.82, 21.896], [6.369, 0.91, 22.981], [9.948, 3.147, 17.651], [2.913, 1.902, 19.176], [8.136, 0.775, 19.584], [4.733, 1.038, 18.793], [2.869, 0.911, 22.98], [4.592, 8.705, 19.85], [2.867, 4.686, 21.595], [0.179, 1.818, 14.974], [1.743, 4.666, 15.932], [8.152, -0.552, 17.945], [8.119, -0.239, 23.416], [9.87, 6.152, 22.99], [1.119, 7.448, 23.366], [6.37, 6.155, 22.991], [2.48, 5.78, 18.529], [8.114, 7.446, 23.367], [4.476, 3.372, 19.777], [7.647, 0.838, 14.723], [8.342, 7.081, 12.068], [2.905, 3.323, 17.704], [10.47, 4.908, 14.051], [10.11, 5.797, 16.59], [7.261, -0.372, 15.128], [8.189, 6.979, 15.642], [4.408, -0.285, 16.869], [8.015, 9.353, 15.949], [5.426, 8.416, 14.779], [2.367, 2.388, 15.607], [9.874, 8.643, 17.768], [4.139, 1.483, 14.692], [10.643, 7.579, 13.756], [10.348, 2.36, 13.783], [8.061, 3.875, 16.131], [4.755, 5.601, 16.315], [6.322, 3.878, 18.118]]}, "run_times": ["melt and quench of 2 cells with the learned potential PET-MAD, 64 runs (162 atoms): 2,116 to 6,489 s each on 4 vCPUs (AMD EPYC, Intel Xeon).", "r²SCAN relaxation, 128 runs (162 atoms): 113 to 1,052 s each on 16 vCPUs (AMD EPYC, Intel Xeon).", "HSE06 single point, 4 runs (162 atoms): 430 to 796 s each on 16 vCPUs (AMD EPYC, Intel Xeon)."]}